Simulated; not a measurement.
{"formula": "K2Pb(SO4)2", "space_group": "R-3m", "property": "point defect", "of": {"defect": "Ba on K's site"}, "method": {"name": "r²SCAN supercell at one k-point, searched from several starting structures in PBEsol, corrected for its size, and set against HSE06's band edges", "program": "VASP 6.6.1, with our DFT code for the band edges and the permittivity, and pydefect 0.10.1 for the correction", "known_error": "Twenty donors' levels were 0.15 eV from measured ones on average, but the seven deeper than 0.1 eV were 0.4 off and the worst 1.4; formation energies were 0.5 eV off for Schottky and Frenkel pairs, nearly all in halides, and a like calculation of neutral oxygen vacancies was 0.8 eV off."}, "notes": ["Charges from +1 to −1 were calculated, in a supercell of 78 atoms whose images lie 10.9 Å apart. There, at one mean-value k-point, away from Γ, VASP relaxed ten defect structures with PBEsol, and then, with r²SCAN, the best at each charge that the defect held. A relaxation stops, often at its first step in the second functional, once it is predicted to gain under 4 meV more in the first or 8 meV in the second, and that gain is counted. One that runs out of steps may have up to 50 meV left. The size correction (after Kumagai and Oba) uses a static permittivity of 8 to 45 by axis.", "Only the nearest neighbours are listed, so longer bonds may be left out. In such a compound of Pb, HSE06's gap may be too wide as well as too narrow, and the levels' depths err with it. The edges' error also passes into the formation energies of charged states, and of those with a shallow or localised carrier.", "The remaining notes are on the crystal's structure and ground state.", "The gap in r²SCAN is typically 20 to 30% too narrow, by our tests.", "With spin–orbit coupling a gap in r²SCAN is usually too narrow, so it needn't be nearer the real one than the gap without."], "caution": "Some of these results are doubtful; see the notes after them.", "structure": {"cell": {"a": 5.495, "c": 20.831}, "sites": [["K", "6c", 0, 0, 0.2019], ["Pb", "3a", 0, 0, 0], ["S", "6c", 0, 0, 0.4022], ["O", "6c", 0, 0, 0.3315], ["O", "18h", 0.1471, 0.8529, 0.5734]], "relaxed_in": "r²SCAN", "starting_structure": "a measured one from the Crystallography Open Database"}, "values": {"host_band_gap_eV": 6.07, "stable_charges": [1, 0], "further_charges_may_be_stable": true, "transition_levels": [{"charges": "+1/0", "above_valence_band_eV": 5.0, "below_conduction_band_eV": 1.07, "kind": "electron localised at the defect"}], "formation_energy_with_fermi_level_at_valence_band_top_eV": {"+1": -2.59, "0": 2.4}, "formation_energy_with_fermi_level_in_mid_gap_eV": 0.44, "growth_for_these_energies": {"favours_the_defect": "most", "chemical_potentials_from_elements_at_0_K_eV": {"Ba": -5.42, "K": -2.54}, "in_equilibrium_with": ["solid PbS from the Materials Project", "solid BaSO₄ from the Materials Project", "solid Pb₅O₄(SO₄) from the Materials Project", "solid K₂Ba(SO₄)₂ from OQMD"]}, "unpaired_electrons": {"+1": 0, "0": 1}, "capture_of_a_carrier": {"charge_before": 0, "captures": "hole", "zero_phonon_line_eV": 4.99, "relaxation_energy_eV": 1.4, "mean_phonon_energy_meV": 52, "huang_rhys_factor": 27.0, "classical_barrier_to_nonradiative_capture_eV": 2.31, "emission_peak_if_radiative_eV": 3.59, "emission_width_at_300_K_eV": 0.73}}, "ground_state": {"method": "r²SCAN", "program": "our DFT code", "energy_above_hull_meV_per_atom": 0, "magnetic_order": "none"}, "notes_on_the_results": {"notes": ["Aligned by the mean electrostatic potential, HSE06's valence-band top lies 0.67 eV below r²SCAN's, and its conduction-band bottom 0.25 eV above r²SCAN's, whose gap is 5.15 eV with the supercell's settings. These values leave out spin–orbit coupling, which narrows the ground state's gap by 0.72 eV. Unless it is said below, a deep level stays put while those edges move, so its depth changes by that edge's shift.", "At the level (+1/0) the electron is localised on a single Pb (one with 6 O neighbours). Its energy is taken from the orbital that it fills, in the distorted cell with that orbital empty, since r²SCAN would spread it out, and moves with the conduction-band bottom from r²SCAN to HSE06. It isn't known whether the defect can turn negative, since no starting structure put a second electron into the first one's distortion.", "At a charge of +1, it has 10 O at 2.67 to 2.86 Å, where K had 10 O at 2.70 to 2.87 Å. At a charge of 0 the defect has the localised electron. 75% of its orbital is on one Pb. The Pb's 6 bonds to O, of 2.57 to 2.68 Å, lengthen by between 0.01 and 0.38 Å.", "At a charge of 0 the defect can capture a hole from the valence-band top, which frees 4.99 eV. The atoms then move, by 5.3 amu^½ Å in mass-weighted distance, and give 1.40 eV to phonons, so the emission peaks at 3.59 eV. Of that relaxation, 0.53 eV is the correction for the cell's size, mostly for the ions' polarisation beyond it. The motion and its forces are only those within the cell. By the forces that set off that motion, the phonons' mean energy is 52 meV, and so the Huang–Rhys factor is 27. That makes the band 0.63 eV wide at half its height in the cold, and 0.73 eV at 300 K. The two states' parabolas cross 2.3 eV up, which is the classical barrier to capture without light. Any error in HSE06's gap passes into these energies. Stiff modes rule the phonons' mean energy, so the Huang–Rhys factor is a lower bound. The hole is taken from its band's edge, though by this method it first traps itself in this crystal, by 1.04 eV, which would lower the zero-phonon line by as much. In our tests in GaN, this method's emission peaks were 0.15 to 0.9 eV too low.", "At a charge of −1 the extra electrons spread widely from each of the search's usual starting structures that settled in PBEsol, whose conduction band lies too low. So four distorted starting structures were relaxed again at a k-point where that band lies 0.24 eV higher. None gave a settled structure with those electrons localised in the gap. A DX centre isn't ruled out.", "By this method an electron also traps itself in the perfect crystal, by 0.91 eV, so no more than the rest of its depth binds it to the defect.", "O₂ is taken as no richer than at 1000 K and 1 bar, and all else is at 0 K. With the Fermi level less than 2.59 eV above the valence-band top its energy is below zero, so it would form until it had pushed the Fermi level back.", "The remaining notes are on the crystal's structure and ground state.", "Learned potentials relaxed some other structures of this formula and put them higher, and DFT didn't calculate them, so one may still be lower."]}, "run_times": {"this_property": ["Our DFT code, r²SCAN single point, 2 runs (13 atoms): 7 s (108 k-points) and 9 s (245 k-points) on 4 vCPUs (AMD EPYC).", "Our DFT code, HSE06 single point with band energies (13 atoms, 36 k-points, bands at 3 k-points): 33 s on 16 vCPUs (AMD EPYC).", "Our DFT code, r²SCAN single point with band energies (13 atoms, 108 k-points, bands at 4 k-points): 6 s on 4 vCPUs (AMD EPYC).", "Our DFT code, r²SCAN DFPT Γ-point phonons, permittivity and Born charges with their ground state (13 atoms, 108 k-points, further k-points of its own for the field's response): 24 s on 16 vCPUs (AMD EPYC).", "pydefect, finite-size charge corrections, 16 runs: 2 to 4 s each on 4 vCPUs, summing to 45 s.", "Its runs, timed or not, include those on the perfect crystal, and any on an element, but not those behind its hull of competing phases."]}}